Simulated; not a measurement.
{"material": "amorphous SiO₂/largely crystalline HfO₂ with an oxide layer of 75% Tm and 25% In", "family": "dipole layers between amorphous silica and largely crystalline hafnia", "design": {"dopant": "Tm", "codopant": "In", "share": 25}, "added_cations_1e14_per_cm2": {"In": 1.81, "Tm": 5.44}, "method": "Learned potentials made this structure. NEP89 quenched the two films, and PET-MAD relaxed them, and then, with every mass set to 25 u, melted the middle of the stack at 5000 K, held it at 3200 K for 4.5 ps, cooled it to 1400 K in 9 ps and then to 100 K, and relaxed it. r²SCAN in our DFT code at 500 eV (PAW, Γ point, dipole correction) then relaxed it for up to 12 steps, towards 0.12 eV/Å. Atoms tagged 0 stayed where the potentials put them, and those tagged 2 moved as one body. The undoped stacks' and crystalline oxides' values were calculated beforehand in our DFT code, with the same PAW files. A threshold shift is the vacuum step of a blank, which is the same stack with a layer of HfO₂, less this stack's. The learned potential is poor for open 4f shells, so it melted Lu in place of Tm, and only the DFT relaxation tells the two apart. There Tm is trivalent, with its 4f electrons held in the core, so their levels are left out of the gap.", "check_against_measurements": "This method missed its check: for six elements, differences between mean shifts were 0.32 V off, where 0.25 was allowed and predicting no change gives 0.44. That supports a large change's direction, and not its size. The other quantities are unchecked. No measured shift was compared for In. No measured shift was compared for Tm.", "limits": "There is no silicon channel, gate metal or fixed charge, and the layer was put at the interface by hand. The potentials have no explicit long-range electrostatics. PET-MAD's energies favour large dipoles more than r²SCAN's do, so it probably exaggerates differences between layers. The slab's free faces can set its gap. The melt's height is fixed by an assumed volume for each oxide, which the added thickness mostly repeats.", "note": "This is one small glass. Its step scatters from glass to glass by 0.6 to 1.2 V, depending on the layer, so only the mean of many is a prediction. A state's shares are as our DFT code divides it among the atoms, and another division would give other shares.", "caution": "Some of these results are doubtful; see the notes after them.", "zero_of_the_shifts": "The blank only adds HfO₂ to HfO₂, which should shift nothing, yet its vacuum step lies 0.26 ± 0.05 V from that of the stack with no layer, for an unknown cause. So the zero of these shifts is unsure by about that much, and those from the blank were mostly more negative than the measured ones. This layer's mean shift is negative from the blank and positive from the stack with no layer, so the calculation doesn't show which way it moves a threshold.", "threshold_shift_of_all_cells_V": {"mean": -0.171, "standard_error": 0.075, "cells": 128, "mean_from_the_stack_with_no_layer": 0.094}, "r2SCAN": {"vacuum_step_hafnia_less_silica_eV": -2.503, "slab_gap_eV": 3.214, "highest_filled_state_shares": {"O": 0.95, "Si": 0.03, "Hf": 0.0, "Tm": 0.0, "In": 0.01}, "lowest_empty_state_shares": {"O": 0.4, "Si": 0.0, "Hf": 0.59, "Tm": 0.0, "In": 0.01}, "threshold_shift_V": 0.954, "largest_force_left_eV_per_angstrom": 0.172, "dopants": {"In": {"effective_coordination_number": 4.39, "oxygen_bond_angstrom": 2.123, "share_of_its_oxygens_on_Si": 0.78, "share_of_its_oxygens_on_Hf": 0.11}, "Tm": {"effective_coordination_number": 5.4, "oxygen_bond_angstrom": 2.214, "share_of_its_oxygens_on_Si": 0.48, "share_of_its_oxygens_on_Hf": 0.59}}, "Si_O_Si_bridges": 40, "oxygens_on_one_Si": 16, "O_O_bonds": 0}, "structure_from_the_learned_potentials": {"cell_angstrom": [10.5, 10.5, 29.0], "elements": "O O Si O O O O O O O Si O O O Si Si O O Si Si O O Si Si O O Si O Si Si O Si Si Si Si Si O Si Si O Si O Si O O O O O Si O O O O O O Si O O O O O O O Si O O Si O O O O O Hf O O Hf O O O O O Hf Hf Hf O Hf O O O O Hf O O O Hf O O Hf Hf O O O O O O O Hf O O O Hf Hf Hf O O O O O O O O Hf O O O Hf Hf Hf O Hf O Hf O O Hf O O O O Hf Hf Hf O O Tm O Tm O Tm O O O O Tm Tm O O Tm O O In O In O", "tags": "01011101001011010000100101111100011100000000010100001111011111011111100021121221221111222221221111221121121221112112212122112112122221121122122111111111111111111111", "positions_angstrom": [[8.918, 8.432, 8.278], [3.593, 10.454, 12.385], [9.775, 1.052, 7.044], [7.47, 9.714, 9.982], [9.912, 8.985, 10.626], [5.736, 0.751, 11.133], [4.837, 8.443, 7.876], [1.281, 5.878, 11.757], [6.283, 1.078, 8.492], [0.777, 1.049, 6.457], [7.865, 5.978, 11.736], [5.702, 6.305, 5.448], [0.689, 0.701, 11.285], [5.023, 6.58, 9.837], [7.134, 6.383, 6.32], [4.095, 2.363, 15.242], [3.78, 4.45, 5.193], [2.109, 9.531, 5.332], [1.842, 8.138, 6.173], [5.511, 2.351, 7.846], [8.547, 0.145, 16.134], [2.535, 3.349, 7.146], [4.111, 5.93, 5.843], [8.693, 3.337, 10.267], [6.579, 3.515, 7.623], [6.617, 10.362, 17.976], [0.391, 1.537, 9.902], [3.817, 5.51, 11.768], [1.535, 7.27, 12.636], [8.609, 8.54, 9.859], [4.159, 5.885, 7.467], [8.142, 3.76, 7.345], [2.794, 3.078, 8.715], [1.469, 0.734, 15.516], [2.423, 4.763, 11.302], [8.773, 4.83, 14.278], [8.94, 2.442, 6.745], [2.239, 0.499, 6.03], [9.228, 8.556, 6.687], [8.087, 7.658, 5.918], [5.133, 6.892, 8.31], [8.111, 5.044, 6.32], [3.501, 2.99, 5.882], [4.367, 2.756, 8.915], [4.866, 2.257, 6.372], [10.232, 2.905, 10.51], [2.849, 6.98, 5.524], [6.302, 6.119, 12.147], [3.508, 9.333, 8.205], [3.264, 0.193, 7.311], [6.653, 6.576, 7.862], [2.259, 8.384, 7.742], [8.14, 7.124, 10.616], [8.587, 5.409, 15.825], [2.336, 3.392, 12.126], [3.52, 9.192, 11.367], [0.204, 7.961, 6.23], [2.455, 4.374, 9.692], [7.87, 1.954, 10.341], [3.628, 7.443, 16.58], [8.667, 6.012, 13.172], [2.947, 1.2, 14.933], [8.663, 4.085, 8.856], [6.851, 0.719, 9.997], [3.533, 9.64, 9.791], [8.158, 4.449, 11.287], [4.947, 6.596, 11.433], [1.844, 1.873, 9.255], [4.918, 2.276, 16.702], [9.102, 10.183, 6.435], [2.8, 1.732, 5.099], [9.939, 0.973, 8.664], [10.27, 8.037, 23.474], [5.133, 0.02, 20.229], [8.5, 4.895, 20.161], [6.769, 2.789, 23.476], [1.513, 5.311, 20.303], [1.522, 4.082, 23.848], [3.269, 1.314, 22.087], [2.631, 6.854, 13.793], [10.268, 9.288, 21.89], [3.269, 2.788, 23.474], [5.119, 1.35, 18.543], [10.143, 8.931, 19.556], [8.329, 7.814, 19.745], [7.041, 9.399, 16.203], [8.52, 1.643, 23.901], [3.269, 6.565, 22.089], [6.77, 6.564, 22.088], [8.518, 9.332, 23.848], [8.52, 5.452, 22.376], [3.276, 0.378, 18.394], [10.27, 6.566, 22.085], [1.518, 1.641, 23.899], [1.301, 1.192, 18.615], [7.017, 2.277, 18.864], [1.844, 2.993, 19.264], [10.441, 4.064, 19.782], [3.27, 8.038, 23.476], [5.019, 1.642, 23.9], [8.412, 10.382, 20.092], [7.627, 3.649, 14.187], [10.269, 1.315, 22.088], [1.5, 0.012, 20.278], [6.67, 5.074, 18.067], [5.02, 6.892, 23.9], [3.295, 5.788, 15.28], [6.768, 9.287, 21.892], [10.268, 4.039, 21.894], [5.871, 9.711, 14.768], [6.801, 9.093, 19.77], [8.565, 1.2, 17.997], [6.771, 8.037, 23.475], [10.187, 4.942, 18.076], [3.634, 5.214, 18.017], [5.015, 4.082, 23.849], [8.516, 4.084, 23.85], [4.931, 8.113, 19.22], [6.77, 1.315, 22.089], [4.722, 2.893, 19.674], [8.522, 6.891, 23.901], [5.019, 0.201, 22.376], [3.243, 3.743, 15.182], [10.233, 10.429, 18.26], [3.269, 4.038, 21.89], [3.27, 4.392, 19.728], [6.613, 4.044, 19.801], [1.518, 0.202, 22.373], [5.087, 5.348, 20.29], [5.019, 5.452, 22.376], [5.018, 9.332, 23.849], [8.518, 0.203, 22.375], [6.769, 4.037, 21.892], [0.529, 0.933, 14.174], [3.295, 9.298, 19.757], [1.517, 9.332, 23.846], [5.307, 5.581, 15.826], [9.96, 2.248, 19.081], [3.269, 9.286, 21.891], [10.269, 2.788, 23.476], [5.072, 6.567, 17.652], [1.518, 5.452, 22.376], [1.518, 6.892, 23.901], [8.566, 2.66, 16.609], [0.354, 4.073, 16.286], [8.251, 0.323, 13.192], [2.134, 1.471, 12.655], [1.751, 8.261, 19.084], [1.465, 7.857, 16.927], [4.731, 8.172, 11.804], [6.893, 7.697, 17.242], [0.318, 8.081, 13.344], [10.014, 7.853, 17.836], [8.557, 6.339, 17.961], [6.7, 3.955, 16.094], [2.178, 8.335, 11.575], [1.059, 1.909, 16.617], [8.938, 1.804, 14.543], [1.468, 5.833, 16.106], [10.109, 3.866, 14.317], [9.91, 9.742, 12.477], [5.247, 2.146, 14.154], [5.816, 0.388, 13.089], [1.493, 9.81, 16.177]]}, "structure_after_r2SCAN": {"cell_angstrom": [10.5, 10.5, 29.0], "elements": "O O Si O O O O O O O Si O O O Si Si O O Si Si O O Si Si O O Si O Si Si O Si Si Si Si Si O Si Si O Si O Si O O O O O Si O O O O O O Si O O O O O O O Si O O Si O O O O O Hf O O Hf O O O O O Hf Hf Hf O Hf O O O O Hf O O O Hf O O Hf Hf O O O O O O O Hf O O O Hf Hf Hf O O O O O O O O Hf O O O Hf Hf Hf O Hf O Hf O O Hf O O O O Hf Hf Hf O O Tm O Tm O Tm O O O O Tm Tm O O Tm O O In O In O", "tags": "01011101001011010000100101111100011100000000010100001111011111011111100021121221221111222221221111221121121221112112212122112112122221121122122111111111111111111111", "positions_angstrom": [[8.918, 8.432, 8.278], [3.584, 10.487, 12.334], [9.775, 1.052, 7.044], [7.412, 9.682, 9.989], [9.84, 8.915, 10.651], [5.711, 0.839, 11.096], [4.837, 8.443, 7.876], [1.257, 5.974, 11.66], [6.283, 1.078, 8.492], [0.777, 1.049, 6.457], [7.82, 5.932, 11.714], [5.702, 6.305, 5.448], [0.587, 0.673, 11.188], [5.013, 6.548, 9.838], [7.134, 6.383, 6.32], [3.768, 2.382, 15.149], [3.78, 4.45, 5.193], [2.109, 9.531, 5.332], [1.842, 8.138, 6.173], [5.511, 2.351, 7.846], [8.287, -0.147, 16.002], [2.535, 3.349, 7.146], [4.111, 5.93, 5.843], [8.665, 3.32, 10.253], [6.579, 3.515, 7.623], [6.246, 10.16, 17.697], [0.357, 1.574, 9.865], [3.792, 5.501, 11.798], [1.43, 7.4, 12.498], [8.551, 8.498, 9.848], [4.159, 5.885, 7.467], [8.142, 3.76, 7.345], [2.794, 3.078, 8.715], [1.228, 0.592, 15.229], [2.377, 4.816, 11.271], [8.66, 4.744, 14.275], [8.94, 2.442, 6.745], [2.239, 0.499, 6.03], [9.228, 8.556, 6.687], [8.087, 7.658, 5.918], [5.133, 6.892, 8.31], [8.111, 5.044, 6.32], [3.501, 2.99, 5.882], [4.367, 2.756, 8.915], [4.866, 2.257, 6.372], [10.226, 2.95, 10.493], [2.849, 6.98, 5.524], [6.274, 6.148, 12.182], [3.508, 9.333, 8.205], [3.264, 0.193, 7.311], [6.653, 6.576, 7.862], [2.259, 8.384, 7.742], [8.074, 7.069, 10.58], [8.004, 5.393, 15.636], [2.209, 3.48, 12.147], [3.492, 9.217, 11.329], [0.204, 7.961, 6.23], [2.456, 4.39, 9.68], [7.924, 1.892, 10.318], [3.309, 7.352, 16.502], [8.695, 5.898, 13.114], [2.687, 1.203, 14.741], [8.663, 4.085, 8.856], [6.842, 0.711, 9.985], [3.565, 9.685, 9.77], [8.015, 4.401, 11.236], [4.918, 6.594, 11.43], [1.854, 1.89, 9.305], [4.466, 2.181, 16.617], [9.102, 10.183, 6.435], [2.8, 1.732, 5.099], [9.939, 0.973, 8.664], [9.871, 7.804, 23.159], [4.743, -0.235, 19.944], [8.124, 4.655, 19.8], [6.371, 2.557, 23.161], [1.116, 5.005, 20.011], [1.124, 3.85, 23.533], [2.871, 1.081, 21.772], [2.601, 7.12, 13.614], [9.87, 9.056, 21.575], [2.871, 2.555, 23.159], [4.757, 1.11, 18.315], [9.729, 8.675, 19.306], [7.993, 7.544, 19.59], [6.792, 9.137, 16.001], [8.121, 1.411, 23.586], [2.871, 6.332, 21.774], [6.372, 6.331, 21.773], [8.12, 9.1, 23.533], [8.121, 5.219, 22.061], [2.915, 0.161, 18.125], [9.872, 6.334, 21.77], [1.12, 1.409, 23.584], [0.925, 0.906, 18.239], [6.632, 1.955, 18.844], [1.447, 2.867, 18.547], [10.031, 3.817, 19.427], [2.871, 7.805, 23.16], [4.621, 1.409, 23.585], [8.013, 10.113, 19.764], [7.617, 3.498, 13.974], [9.871, 1.083, 21.773], [1.153, -0.118, 19.991], [6.247, 4.794, 17.787], [4.622, 6.659, 23.585], [3.107, 5.912, 15.016], [6.37, 9.055, 21.577], [9.87, 3.806, 21.579], [5.63, 9.754, 14.675], [6.411, 8.763, 19.397], [8.146, 0.924, 17.854], [6.372, 7.804, 23.16], [9.908, 4.713, 17.721], [3.11, 5.012, 17.705], [4.617, 3.85, 23.534], [8.118, 3.851, 23.535], [4.488, 7.845, 19.102], [6.371, 1.082, 21.774], [4.31, 2.656, 19.445], [8.124, 6.659, 23.586], [4.621, -0.031, 22.06], [2.874, 3.746, 15.141], [9.879, 10.165, 18.0], [2.871, 3.805, 21.575], [2.86, 4.11, 19.402], [6.206, 3.78, 19.498], [1.12, -0.03, 22.058], [4.664, 5.151, 19.92], [4.621, 5.22, 22.061], [4.62, 9.099, 23.534], [8.12, -0.03, 22.06], [6.371, 3.804, 21.577], [0.361, 0.726, 13.863], [2.9, 9.097, 19.477], [1.119, 9.1, 23.531], [5.007, 5.576, 15.651], [9.607, 1.965, 18.856], [2.871, 9.054, 21.576], [9.871, 2.555, 23.161], [4.672, 6.318, 17.592], [1.12, 5.22, 22.061], [1.12, 6.659, 23.586], [7.812, 2.349, 16.474], [0.821, 3.968, 16.276], [8.065, 0.368, 13.179], [2.076, 1.477, 12.443], [1.318, 8.066, 18.867], [1.069, 7.766, 16.669], [4.658, 8.162, 11.78], [6.474, 7.586, 17.373], [0.201, 8.126, 13.263], [9.597, 7.621, 17.57], [8.186, 6.044, 17.752], [6.333, 3.814, 15.682], [2.074, 8.468, 11.448], [0.543, 1.692, 16.248], [8.834, 1.739, 14.626], [1.23, 5.905, 15.692], [9.986, 3.838, 14.611], [9.779, 9.823, 12.42], [5.031, 2.329, 14.155], [5.776, 0.508, 13.049], [1.321, 9.757, 16.043]]}, "notes_on_the_results": {"known_limit": "Where our DFT code holds a lanthanide's 4f shell in the core, it uses pslibrary's PAW files with an added f projector. That projector was set by agreement with VASP, so a repeat in VASP isn't wholly independent. "}, "run_times": ["melt and quench of 2 cells with the learned potential PET-MAD, 64 runs (164 atoms): 2,062 to 6,628 s each on 4 vCPUs (AMD EPYC, Intel Xeon).", "r²SCAN relaxation in our DFT code, 128 runs (164 atoms): 166 to 1,168 s each on 16 vCPUs (AMD EPYC, Intel Xeon).", "HSE06 single point in our DFT code, 4 runs (164 atoms): 522 to 1,091 s each on 16 vCPUs (AMD EPYC, Intel Xeon)."]}